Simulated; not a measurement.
{"formula": "MnPtAl", "space_group": "P6_3/mmc", "property": "surface energy and work function", "of": {"face": "(0 0 0 1)", "terminations": ["Mn, with PtAl at 1.38 Å beneath it as cut", "PtAl, with Mn at 1.38 Å beneath it as cut"]}, "method": {"name": "r²SCAN on a slab", "program": "dft", "known_error": "In our r²SCAN tests on four faces of Fe and Ni, work functions were 0.25 to 1.0 eV too low, and Fe's mean surface energy matched measurement; other magnets' are untested."}, "notes": ["The slab was started in the crystal's magnetic order, and no other was tried at the face.", "The surface stress is rough: in our test on one face of a metal, it went from 0.8 to 1.9 N/m with the mesh and the thickness.", "The moments are sizes, for each element's outermost atoms, however deep those lie. Each is within a sphere whose radius is about 0.4 of its atom's shortest bond, so a change in that bond at the face changes the value by that alone.", "The cut breaks 18.5 Mn–Al (2.85 Å), 18.5 Mn–Pt (2.85 Å), 12.3 Pt–Al (2.75 Å) and 6.2 Mn–Mn (2.75 Å) bonds per nm², for the two new faces together.", "The slab's two sides differ, so its energy and stress are their means, and any pair of numbers is in the order of the terminations.", "The slab is bare and stoichiometric. A learned potential (PET-OMat) chose its cut and starting positions, from which r²SCAN relaxed it, with its middle held. A reconstruction may have been missed, and no other thickness was tried.", "The values leave out spin–orbit coupling.", "The remaining notes are on the crystal's structure and ground state.", "r²SCAN can give a metal moments that are too large, or that the real one lacks, and can choose the wrong order.", "r²SCAN's large moments on Mn made several metals' volumes over 5% too large in our tests."], "values": {"mean_surface_energy_J_per_m2": 1.45, "work_function_eV": [3.22, 4.7], "mean_tensile_surface_stress_averaged_over_directions_N_per_m": 1.4, "outer_atoms_move_out_from_slab_middle_A": [{"Mn": -0.1}, {"Pt": -0.21, "Al": -0.03}], "moment_within_spheres_of_topmost_atoms_μB": [{"Mn": 4.26}, {"Mn": 3.91}], "their_moment_within_spheres_in_the_crystal_μB": [{"Mn": 3.96}, {"Mn": 3.96}]}, "structure": {"cell": {"a": 4.328, "c": 5.506}, "sites": [["Mn", "2a", 0, 0, 0], ["Pt", "2c", "1/3", "2/3", 0.25], ["Al", "2d", "1/3", "2/3", 0.75]], "relaxed_in": "r²SCAN", "starting_structure": "a calculated one from the Materials Project", "slab": {"atoms": 12, "thickness_A": 11.0, "surface_cell": {"a": 4.33, "b": 4.33, "gamma": 120.0}}}, "ground_state": {"method": "r²SCAN", "program": "dft", "energy_above_hull_meV_per_atom": 0, "magnetic_order": "ferromagnetic"}, "notes_on_the_results": {"notes": ["Another cut of this face gives 1.45 J/m²."]}, "run_times": {"this_property": ["The learned potential PET-OMat, first guess at the structure, which DFT may not use (6 atoms): 10 s on 4 vCPUs (AMD EPYC).", "The learned potential PET-OMat, screening and relaxations of candidate slabs, 3 runs (at most 96 atoms): from 38 s (1 face) to 3.2 min (13 faces) on 16 vCPUs, summing to 4.6 min.", "r²SCAN relaxation in a fixed cell, 5 runs (spin-polarised, cell with vacuum): from 17 s (12 atoms, 81 k-points, 4 steps) to 2.0 min (48 atoms, 27 k-points, 6 steps) on 16 vCPUs (AMD EPYC), summing to 5.7 min.", "r²SCAN single point, 7 runs (spin-polarised): from 17 s (12 atoms, 169 k-points, cell with vacuum) to 2.8 min (24 atoms, 104 k-points, cell with vacuum) on 16 vCPUs (AMD EPYC), summing to 9.1 min.", "r²SCAN single point, 3 runs (6 atoms, spin-polarised): from 23 s (2,028 k-points) to 2.2 min (2,184 k-points) on 4 vCPUs (AMD EPYC), summing to 3.9 min.", "Together these used 5.5 vCPU-hours.", "These runs were for 5 cuts of its faces together."]}}